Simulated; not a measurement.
{"formula": "KSrAsO4·8H2O", "space_group": "I4_1md", "property": "spin–orbit splittings at the band edges", "method": {"name": "r²SCAN with spin–orbit coupling", "program": "dft", "known_error": "In our tests on 11 semiconductors with no atom heavier than tellurium, r²SCAN's split-off energies were typically 5% under the measured ones (in Carrier and Wei, arXiv:cond-mat/0403409), while its gaps are usually too narrow, and its spin splittings have had only one test against measurement (Sakano et al., arXiv:1205.3005)."}, "notes": ["The bands, and so the gap, were made self-consistent with spin–orbit coupling, with no atom moved.", "The remaining notes are on the crystal's structure and ground state.", "The gap in r²SCAN is typically 20 to 30% too narrow, by our tests."], "structure": {"cell": {"a": 7.108, "c": 23.53}, "sites": [["K", "4a", 0, 0, -0.0002], ["Sr", "4a", 0, 0, 0.1596], ["H", "16c", 0.1095, 0.3543, 0.074], ["H", "16c", 0.1099, 0.1412, 0.3465], ["H", "16c", 0.1696, 0.2289, 0.6759], ["H", "16c", 0.1743, 0.2929, 0.7385], ["As", "4a", 0, 0, 0.5828], ["O", "8b", 0, 0.1981, 0.623], ["O", "8b", 0, 0.219, 0.3375], ["O", "8b", 0, 0.2831, 0.0872], ["O", "8b", 0, 0.3013, 0.7929], ["O", "16c", 0.2313, 0.2576, 0.4559]], "relaxed_in": "r²SCAN", "starting_structure": "a calculated one from the Materials Project"}, "values": {"r²SCAN_gap_without_the_coupling_eV": 5.12, "r²SCAN_gap_with_the_coupling_eV": 5.12, "valence_top_at": "Γ", "conduction_bottom_at": "Γ", "valence_spin_splitting_meV": 0, "valence_spin_splitting_coefficient_α_eV_Å": "under 0.05", "conduction_spin_splitting_meV": 0, "conduction_spin_splitting_coefficient_α_eV_Å": "under 0.05"}, "ground_state": {"method": "r²SCAN", "program": "dft", "energy_above_hull_meV_per_atom": 0, "magnetic_order": "none"}, "notes_on_the_results": {"notes": ["Without the coupling, neither edge is a threefold level that lies clear of the other bands, so no split-off energy is given.", "Spins at the valence edge: the band's two branches lie within 1 meV of each other. Near Γ they have no splitting that is linear in k, or one with a coefficient under 0.05 eV Å.", "Spins at the conduction edge: the band's two branches lie within 1 meV of each other. Near Γ they have no splitting that is linear in k, or one with a coefficient under 0.05 eV Å."]}, "run_times": {"this_property": ["r²SCAN+SOC single point with band energies (62 atoms, 25 k-points, with a search for the band edges over many further k-points): 2.3 min on 16 vCPUs (AMD EPYC)."]}}